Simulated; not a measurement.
{"formula": "Li2Mg2Si4O11", "space_group": "P-1", "property": "large polarons", "method": {"name": "r²SCAN, by Fröhlich's model and Feynman's solution of it, from the band masses, the Born charges and the vibrations at Γ", "program": "dft", "known_error": "In our tests on six simple semiconductors and halides, the electrons' coupling lay within 20% of the value that follows from measurements in five (listed by Devreese, arXiv:cond-mat/0004497) and was half of it in CuCl (whose measured phonon we took from memory), and holes, edges of d or f bands and compounds of Pb, Bi or Po weren't tested."}, "notes": ["Masses are in electron masses, at the polar phonons' energy from each band edge, and α is the Fröhlich coupling. The model leaves out short-range forces, which can trap a carrier whatever its α.", "Here k is in the reciprocal vectors of the cell that is given.", "The remaining notes are on the crystal's structure and ground state.", "The gap in r²SCAN is typically 20 to 30% too narrow, by our tests."], "caution": "Some of these results are doubtful; see the notes after them.", "values": {"electron_frohlich_coupling": 2.71, "electron_polaron_binding_meV": 197, "electron_polaron_mass_m_e": 0.86, "hole_frohlich_coupling": 13.2, "hole_polaron_binding_meV": null, "hole_polaron_mass_m_e": null, "mean_longitudinal_polar_phonon_meV": 70}, "structure": {"cell": {"a": 6.881, "b": 7.4, "c": 8.646, "alpha": 99.35, "beta": 101.11, "gamma": 104.73}, "sites": [["Li", "2i", 0.1077, 0.2912, 0.1949], ["Li", "2i", 0.3626, 0.749, 0.8452], ["Mg", "2i", 0.1304, 0.8814, 0.6011], ["Mg", "2i", 0.382, 0.1194, 0.3906], ["Si", "2i", 0.0202, 0.7243, 0.2251], ["Si", "2i", 0.2608, 0.1071, 0.9691], ["Si", "2i", 0.2676, 0.4754, 0.5934], ["Si", "2i", 0.4586, 0.7245, 0.2327], ["O", "2i", 0.0838, 0.9108, 0.3697], ["O", "2i", 0.1006, 0.2381, 0.9425], ["O", "2i", 0.1196, 0.4606, 0.7248], ["O", "2i", 0.1747, 0.3051, 0.4345], ["O", "2i", 0.1779, 0.9046, 0.8417], ["O", "2i", 0.2086, 0.6511, 0.181], ["O", "2i", 0.3188, 0.1149, 0.1569], ["O", "2i", 0.3164, 0.6954, 0.581], ["O", "2i", 0.4364, 0.0845, 0.627], ["O", "2i", 0.4757, 0.2408, 0.9342], ["O", "2i", 0.4806, 0.4537, 0.7043]], "relaxed_in": "r²SCAN", "starting_structure": "a calculated one from the Materials Project"}, "ground_state": {"method": "r²SCAN", "program": "dft", "energy_above_hull_meV_per_atom": 13, "magnetic_order": "none"}, "notes_on_the_results": {"notes": ["ε∞ is 2.60 and ε₀ is 8.55, and 1/ε∞ − 1/ε₀, as a mean over directions, is 0.264. The longitudinal polar modes that screen most lie between 26 and 144 meV. One mean stands for them only roughly.", "Electrons, at Γ: the conductivity mass is 0.49, and α uses ⟨√m⟩² = 0.50. Summed over the polar modes, α is 2.71, and with a mean phonon of 70 meV the length √(ħ/2mω) is 10.5 Å. The polaron is bound by 197 meV, and its mass is 0.86.", "Holes, at a point near k = (−0.48, 0.24, 0.5): the conductivity mass is 9.1, and α uses ⟨√m⟩² = 12. Summed over the polar modes, α is 13.24, and with a mean phonon of 70 meV the length √(ħ/2mω) is 2.2 Å. The polaron is bound by 1500 meV, and its mass is 5200. By direction and band, the masses run from about 5.8 to 25 or more, so one mass stands for them only roughly. The polaron's binding and mass count as no value, since so strongly coupled a carrier may well trap itself and hop, which a large polaron's model doesn't describe."]}, "run_times": {"this_property": ["r²SCAN DFPT Γ-point phonons, permittivity and Born charges with their ground state (38 atoms, 30 k-points, further k-points of its own for the field's response): 2.3 min on 16 vCPUs (Intel Xeon).", "r²SCAN single point with band energies, 3 runs (38 atoms, 30 k-points): from 11 s (bands at 1 k-point) to 78 s (bands at 393 k-points) on 16 vCPUs (Intel Xeon), summing to 2.0 min.", "Together these used 69 vCPU-minutes."]}}